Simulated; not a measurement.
{"formula": "C10H18Cu3N4O16P4", "space_group": "P-1", "property": "band gap", "method": {"name": "HSE06, without phonons or spin–orbit coupling", "program": "dft", "known_error": "In our tests on nine magnetic oxides of copper, HSE06's gap was always wider than the measured one, by 1.4 eV on average."}, "notes": ["The least direct gap is taken within one spin.", "HSE06's band edges were sought on its k-mesh, at points where the ground state's bands lie at or near their edges, and where its own levels pointed to a narrower gap. So a place that symmetry doesn't fix is usually taken from those bands, and is only rough.", "Excitations within a partly filled d shell can absorb light far below this gap.", "Coordinates of k are in the reciprocal axes of the conventional cell.", "The remaining notes are on the crystal's structure and ground state.", "r²SCAN binds monovalent Cu in oxides too weakly against divalent Cu and the metal, by about 0.1 eV for each Cu atom in our test against measurement. So it makes Cu₂O unstable against CuO and Cu, though the real one is stable.", "r²SCAN+rVV10 can choose the wrong magnetic order, or give one to a crystal that really has none."], "caution": "The crystal's structure or ground state is in some doubt; see the notes after the results.", "structure": {"cell": {"a": 7.274, "b": 8.136, "c": 9.509, "alpha": 105.23, "beta": 107.3, "gamma": 100.9}, "sites": [["N", "2i", 0.143, 0.4171, 0.9035], ["N", "2i", 0.2704, 0.6326, 0.8377], ["H", "2i", -0.0199, 0.0033, 0.6933], ["H", "2i", 0.0438, 0.5655, 0.6126], ["H", "2i", 0.1119, 0.724, 0.3116], ["H", "2i", 0.1266, 0.3387, 0.971], ["H", "2i", 0.2138, 0.0575, 0.7314], ["H", "2i", 0.3081, 0.5825, 0.5223], ["H", "2i", 0.3108, 0.8918, 0.8476], ["H", "2i", 0.4085, 0.6232, 0.0679], ["H", "2i", 0.4755, 0.1539, 0.0379], ["Cu", "1a", 0, 0, 0], ["Cu", "2i", 0.4188, 0.2455, 0.5675], ["C", "2i", 0.0192, 0.3891, 0.7537], ["C", "2i", 0.0981, 0.5267, 0.7129], ["C", "2i", 0.2932, 0.5649, 0.9527], ["C", "2i", 0.4006, 0.7989, 0.8493], ["C", "2i", 0.4841, 0.7833, 0.718], ["P", "2i", 0.3357, 0.3491, 0.2735], ["P", "2i", 0.3786, 0.9907, 0.2633], ["O", "2i", 0.1111, 0.032, 0.7751], ["O", "2i", 0.1539, 0.2487, 0.1225], ["O", "2i", 0.2137, 0.9098, 0.1015], ["O", "2i", 0.2933, 0.3667, 0.4254], ["O", "2i", 0.2953, 0.0212, 0.3959], ["O", "2i", 0.3286, 0.7122, 0.5655], ["O", "2i", 0.4345, 0.5296, 0.2682], ["O", "2i", 0.4723, 0.1198, 0.7179]], "relaxed_in": "r²SCAN+rVV10", "starting_structure": "a measured one from the Crystallography Open Database"}, "values": {"band_gap_eV": 3.73, "gap_type": "between opposite spins", "valence_top_at": "zone-boundary point k = (0.5, 0, −0.5)", "conduction_bottom_at": "zone-boundary point k = (−0.5, 0.5, 0.5)", "least_direct_gap_eV": 3.82, "least_direct_gap_at": "near k = (−0.33, 0.33, 0.33)", "sizes_of_the_largest_moments_within_atomic_spheres_μB": {"Cu": 0.79}}, "ground_state": {"method": "r²SCAN+rVV10", "program": "dft", "energy_above_hull_meV_per_atom": 209, "band_gap_eV": 1.72, "magnetic_order": "ferrimagnetic", "kind_of_order_is_decided_in_this_method": false}, "notes_on_the_results": {"notes": ["The valence top is in the majority spin, and the conduction bottom in the other.", "The remaining notes are on the crystal's structure and ground state.", "The magnetic order is undecided, since the lowest states are too close to rank with confidence."]}, "run_times": {"this_property": ["HSE06 single point with band energies (55 atoms, 18 k-points, bands at 8 k-points, spin-polarised): 2.3 min on 16 vCPUs (AMD EPYC)."]}}